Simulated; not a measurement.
{"material": "amorphous Hf₄₄Si₃₅Ti₂₁ oxide", "family": "amorphous high-κ oxides", "design": {"base": "Hf", "second": "Si", "second_percent": 35, "third": "Ti", "third_percent": 21, "fourth": null, "fourth_percent": 0, "nitrogen": 0}, "nominal_atomic_percent": {"Hf": 14.67, "O": 66.67, "Si": 11.67, "Ti": 7.0}, "method": "The learned potential PET-MAD-S 1.6 cooled 6 melts of about 101 atoms (starting temperature 4200 to 4500 K) at 92 to 99 K/ps, with its pressure corrected to DFT's, to 45% of their starting temperature, and then to 300 K in a few ps. r²SCAN+rVV10 then relaxed each glass's atoms and volume at 0 K. Springs kept the hot anions from pairing. So fast a quench leaves more disorder than a real glass has, and the composition may really crystallise or unmix. VASP then calculated the cells in r²SCAN+rVV10 at one k-point, without spin. A cell counts as relaxed if no force is over 0.15 eV/Å. A learned potential proposes how the ions follow a strain or a field, and directions in which it slides are pinned. That can leave one cell's modulus a fifth too high. The moduli are Voigt's averages, an upper bound. Neighbours are counted within 1.32 times the cation's usual distance to its three nearest anions, and their means are over the cations. The mean bond length averages each kind of bond's median. The formation energy is from the elements' crystals and molecules, whose runs had their own cutoff and k-meshes, with no correction. The electrons' responses are plain r²SCAN's. The spectrum is of independent electrons on a finer mesh, with the empty bands raised by HSE06's shift. Tauc's line is fitted where α is 30,000 to 200,000 per cm, and no gap is given where it ends well below the cells' lowest transitions. The index is at 633 nm, from ε∞ in a finite field, with that spectrum's dispersion.", "check_against_measurements": {"summary": "Against measurements on dense films and bulk glasses of oxides and oxynitrides, this method's mean error, and its root-mean-square error in a change, were: density 1% low and 5% (45 cases); Young's modulus 18% low and 21% (29 cases); index 1% high and 3% (34 cases); dielectric constant κ 3% low and 37% (76 cases); Tauc gap 13% low and 23% (31 cases, and 1 with no value). Over amorphous materials of all sorts, they were 1% high and 2% for 50 bond lengths, and 1% high and 13% for 53 coordination numbers. No formation energy or thermal conductivity was compared.", "properties": {"density": {"bar": "met", "least_change_taken_as_resolved": "12%"}, "Young's modulus": {"bar": "missed, with an error in a change of 21% (23% among films), against a bar of 11% and 64% for predicting no change", "least_change_taken_as_resolved": "26%"}, "refractive index": {"bar": "missed, with an error in a change of 4.1% among films, against a bar of 3.5% and 19% for predicting no change", "least_change_taken_as_resolved": "7%"}, "dielectric constant κ": {"bar": "missed, with an error in a change of 37% (45% among films), against a bar of 15% and 90% for predicting no change", "least_change_taken_as_resolved": "57%"}, "Tauc gap": {"bar": "missed, with an error in a change of 23%, against a bar of 9% and 39% for predicting no change", "least_change_taken_as_resolved": "26%"}, "mean bond length": {"bar": "missed, with an error in a change of 2.7% among films, against a bar of 2% and 22% for predicting no change", "least_change_taken_as_resolved": "4%"}, "mean coordination number": {"bar": "missed, with an error in a change of 13% (15% among films), against a bar of 10% and 69% for predicting no change", "least_change_taken_as_resolved": "17%"}}}, "density_g_per_cm3": {"mean": 5.665, "standard_error": 0.055, "cells": 6}, "youngs_modulus_gpa": {"mean": 102.762, "standard_error": 6.925, "cells": 6}, "refractive_index": {"mean": 1.913, "standard_error": 0.012, "cells": 4}, "static_dielectric_constant": {"mean": 12.368, "standard_error": 0.759, "cells": 4}, "tauc_gap_ev": {"mean": 4.45, "standard_error": 0.083, "cells": 4}, "mean_coordination": {"mean": 5.312, "standard_error": 0.036, "cells": 6}, "mean_bond_length_angstrom": {"mean": 1.938, "standard_error": 0.002, "cells": 6}, "formation_energy_ev_per_atom": {"mean": -3.333, "standard_error": 0.006, "cells": 6}, "reuss_lower_bound_on_youngs_modulus_gpa": 92.832, "neighbours": {"Hf": {"O": {"number": 6.371, "median_distance_angstrom": 2.107}}, "O": {"Hf": {"number": 1.403, "median_distance_angstrom": 2.107}, "Si": {"number": 0.705, "median_distance_angstrom": 1.628}, "Ti": {"number": 0.547, "median_distance_angstrom": 1.904}}, "Si": {"O": {"number": 4.014, "median_distance_angstrom": 1.628}}, "Ti": {"O": {"number": 5.262, "median_distance_angstrom": 1.904}}}, "spectrum": {"note": "Near and below the gap it includes the defect states that so fast a quench leaves.", "photon_energy_ev": [3.4, 3.9, 4.4, 4.9, 5.4, 5.9, 6.4, 6.9, 7.4], "epsilon_2": [0.0, 0.0, 0.015, 0.21, 0.656, 1.415, 1.908, 2.18, 2.537]}, "notes_on_the_results": {"remarks": ["HSE06's highest filled and lowest empty levels at Γ, which may be a defect's, lie 4.58, 4.33, 4.33, 4.19 eV apart in the cells. It puts the six levels on each side of the gap 1.27 eV further apart, on average, than r²SCAN does.", "Tauc's line is fitted to the cells' mean r²SCAN spectrum of independent electrons, raised by that much, where α is 30,000 to 200,000 cm⁻¹. α first reaches 10,000 cm⁻¹ at 4.75 eV and 100,000 cm⁻¹ at 5.55 eV.", "The cells' own indices are 1.894, 1.917, 1.894, 1.946, and those cells' mean density is 5.630 g/cm³."]}, "run_times": ["melt and quench on the learned potential PET-MAD-S 1.6 (with VASP's single points, to correct its pressure), 6 runs (96 to 102 atoms): 3,503 to 8,753 s each on 4 vCPUs (AMD EPYC, Intel Xeon).", "r²SCAN+rVV10 relaxation in VASP, 6 runs (96 to 102 atoms): 415 to 2,402 s each on 16 vCPUs (AMD EPYC, Intel Xeon).", "r²SCAN response to a field in VASP, 4 runs (102 atoms): 1,407 to 2,047 s each on 16 vCPUs (AMD EPYC).", "r²SCAN+rVV10 force constants in VASP, 4 runs (102 atoms): 532 to 1,478 s each on 16 vCPUs (AMD EPYC, Intel Xeon).", "r²SCAN+rVV10 elastic constants in VASP, 6 runs (96 to 102 atoms): 1,140 to 3,174 s each on 16 vCPUs (AMD EPYC, Intel Xeon).", "HSE06 levels in VASP, 4 runs (102 atoms): 186 to 270 s each on 16 vCPUs (AMD EPYC).", "r²SCAN optical spectrum in VASP, 4 runs (102 atoms): 571 to 1,959 s each on 16 vCPUs (AMD EPYC, Intel Xeon).", "r²SCAN response to a field in VASP (again, by damped steps, as the Born charges had missed their sum rule), 2 runs (102 atoms): 2,861 to 3,149 s each on 16 vCPUs (AMD EPYC)."]}